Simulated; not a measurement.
{"formula": "Y3Zn2In3", "space_group": "Cmcm", "property": "relaxed structure and formation energy", "method": {"name": "r²SCAN", "program": "dft", "known_error": "On alloys and other crystals with few anions or none in our tests, it missed measured formation enthalpies by 0.05 eV per atom and volumes by 1.5% on average. Its competing phases and elements may have used any of our builds. Put on one zero, their energies agreed within 0.13 meV per atom in nine of ten, but about one magnetic run in fifty ended in another state."}, "notes": ["A learned potential took the relaxation's first steps, and DFT finished it. No distortion of lower symmetry was looked for, except any that an order of spins or orbitals brings, so the crystal may be unstable against one.", "The hull is built from a list of measured and predicted phases of these elements, in the same method. Most of those were relaxed by a learned potential and then loosely by DFT, which in a few left the potential's cell as it was.", "In our tests the cohesive energies of 22 transition metals missed by 0.4 eV per atom on average, and a compound carries its elements' errors in proportion.", "The states at the Fermi level are averaged over about 0.1 eV.", "A label such as Y1 counts that element's sites, in the structure's order.", "The formation energy is relative to hcp Y (ferromagnetic in r²SCAN, unlike the real metal; the moments lower that metal by about 40 meV per Y atom), hcp Zn and tetragonal In.", "Our list of phases has no other structure of this formula, so none was compared."], "caution": "Some of these results are doubtful; see the notes after them.", "values": {"formation_energy_eV_per_atom": -0.557, "energy_above_hull_meV_per_atom": 43, "cohesive_energy_eV_per_atom": 3.37, "band_gap_eV": 0.0, "states_at_fermi_level_per_eV_per_atom": 0.42, "unenhanced_sommerfeld_coefficient_mJ_per_K2_per_mol_of_atoms": 1.0, "density_g_per_cm3": 6.45, "volume_Å3_per_atom": 23.86, "magnetic_order": "ferromagnetic", "kind_of_order_is_decided_in_this_method": true, "net_moment_μB_per_formula_unit": 0.91, "dimensions_of_bonding": 3, "is_polar": false, "nearest_neighbours_Å": {"Zn–In": 2.67, "Y–In": 3.16}, "neighbours": {"Y1": "5 In (1 at 3.19, 2 at 3.24 and 2 at 3.25 Å), 4 Zn at 3.24 Å and 6 Y (2 at 3.68 and 4 at 3.96 Å)", "Y2": "7 In at 3.16 to 3.45 Å, 4 Zn (1 at 3.22, 2 at 3.23 and 1 at 3.63 Å) and 4 Y (1 at 3.68, 1 at 3.91 and 2 at 3.96 Å)", "Zn": "4 In (2 at 2.67, 1 at 2.72 and 1 at 2.90 Å) and 6 Y (5 at 3.22 to 3.24 and 1 at 3.63 Å)", "In1": "2 Zn at 2.72 Å (108° apart) and 7 Y (4 at 3.16, 1 at 3.19 and 2 at 3.25 Å)", "In2": "3 Zn (2 at 2.67 and 1 at 2.90 Å), 1 In at 2.93 Å and 6 Y at 3.24 to 3.45 Å"}, "lowest_mixture_of_other_formulas": [{"formula": "YZnIn", "space_group": "P6_3mc", "share_of_atoms": 0.75, "formation_energy_eV_per_atom": -0.593, "structure_is_by_analogy": true}, {"formula": "YIn", "space_group": "Cmcm", "share_of_atoms": 0.25, "formation_energy_eV_per_atom": -0.621, "structure_is_by_analogy": true}], "energy_above_that_mixture_meV_per_atom": 43}, "structure": {"cell": {"a": 4.532, "b": 11.025, "c": 15.282}, "sites": [["Y", "4c", 0, 0.1432, 0.25], ["Y", "8f", 0, 0.4174, 0.1131], ["Zn", "8f", 0, 0.2909, 0.6063], ["In", "4c", 0, 0.854, 0.25], ["In", "8f", 0, 0.1217, 0.0387]], "relaxed_in": "r²SCAN", "before_relaxation": {"source": "a calculated one from the Alexandria database", "space_group": "Cmcm", "cell": {"a": 4.567, "b": 11.058, "c": 15.369}, "sites": [["Y", "4c", 0, 0.1477, 0.25], ["Y", "8f", 0, 0.4188, 0.1125], ["Zn", "8f", 0, 0.2898, 0.6083], ["In", "4c", 0, 0.8605, 0.25], ["In", "8f", 0, 0.1224, 0.039]]}}, "notes_on_the_results": {"notes": ["The YIn in the mixture lies 17 meV per atom below a measured form, which is in space group Pm-3m (COD 1539397).", "DFT often gives a metal weak moments that the real one lacks, so this one's may not be real."]}, "run_times": {"relaxation_and_ground_state": ["The learned potential PET-MAD, first guess at the structure, which DFT may not use (16 atoms): 11 s on 4 vCPUs (AMD EPYC).", "r²SCAN single point, 2 runs (16 atoms): 25 s (96 k-points, light settings) and 40 s (30 k-points, spin-polarised) on 4 vCPUs (Intel Xeon).", "r²SCAN single point, 12 runs (spin-polarised): from 23 s (16 atoms, 96 k-points, light settings) to 2.5 min (32 atoms, 150 k-points) on 16 vCPUs (Intel Xeon), summing to 12 min.", "r²SCAN relaxation (16 atoms, 120 k-points, spin-polarised, 5 steps): 55 s on 16 vCPUs (Intel Xeon).", "r²SCAN single point with band energies (16 atoms, 300 k-points, bands at 150 k-points, spin-polarised): 2.8 min on 16 vCPUs (Intel Xeon).", "Together these used 4.3 vCPU-hours."]}}